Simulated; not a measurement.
{"material": "amorphous SiO₂/largely crystalline HfO₂ with an oxide layer of 75% Ce and 25% Al", "family": "dipole layers between amorphous silica and largely crystalline hafnia", "design": {"dopant": "Al", "codopant": "Ce", "share": 75}, "added_cations_1e14_per_cm2": {"Al": 1.81, "Ce": 5.44}, "method": "Learned potentials made this structure. NEP89 quenched the two films, and PET-MAD relaxed them, and then, with every mass set to 25 u, melted the middle of the stack at 5000 K, held it at 3200 K for 4.5 ps, cooled it to 1400 K in 9 ps and then to 100 K, and relaxed it. r²SCAN at 500 eV (PAW, Γ point, dipole correction) then relaxed it for up to 12 steps, towards 0.12 eV/Å. Atoms tagged 0 stayed where the potentials put them, and those tagged 2 moved as one body. The undoped stacks' and crystalline oxides' values were calculated beforehand in the DFT code, with the same PAW files. A threshold shift is the vacuum step of a blank, which is the same stack with a layer of HfO₂, less this stack's.", "check_against_measurements": "This method missed its check: for six elements, differences between mean shifts were 0.32 V off, where 0.25 was allowed and predicting no change gives 0.44. That supports a large change's direction, and not its size. The other quantities are unchecked. Measured with Al alone, in other stacks: +40 mV for each 10¹⁴/cm² (Suarez-Segovia et al., IEEE Electron Device Letters), and +0.12 V for 0.56 nm of its oxide (Zheng et al., IEEE Transactions on Electron Devices, 2022). No measured shift was compared for Ce.", "limits": "There is no silicon channel, gate metal or fixed charge, and the layer was put at the interface by hand. The potentials have no explicit long-range electrostatics. PET-MAD's energies favour large dipoles more than r²SCAN's do, so it probably exaggerates differences between layers. The slab's free faces can set its gap. The melt's height is fixed by an assumed volume for each oxide, which the added thickness mostly repeats.", "note": "This is one small glass. Its step scatters from glass to glass by 0.6 to 1.2 V, depending on the layer, so only the mean of many is a prediction. A state's shares are as the DFT code divides it among the atoms, and another division would give other shares.", "zero_of_the_shifts": "The blank only adds HfO₂ to HfO₂, which should shift nothing, yet its vacuum step lies 0.26 ± 0.05 V from that of the stack with no layer, for an unknown cause. So the zero of these shifts is unsure by about that much, and those from the blank were mostly more negative than the measured ones.", "threshold_shift_of_all_cells_V": {"mean": -0.369, "standard_error": 0.062, "cells": 121, "mean_from_the_stack_with_no_layer": -0.102}, "r2SCAN": {"vacuum_step_hafnia_less_silica_eV": -0.625, "slab_gap_eV": 0.485, "highest_filled_state_shares": {"Si": 0.0, "O": 0.95, "Hf": 0.05, "Al": 0.0, "Ce": 0.0}, "lowest_empty_state_shares": {"Si": 0.0, "O": 0.03, "Hf": 0.0, "Al": 0.0, "Ce": 0.97}, "threshold_shift_V": -1.308, "largest_force_left_eV_per_angstrom": 0.546, "dopants": {"Al": {"effective_coordination_number": 3.95, "oxygen_bond_angstrom": 1.777, "share_of_its_oxygens_on_Si": 0.62, "share_of_its_oxygens_on_Hf": 0.25}, "Ce": {"effective_coordination_number": 4.81, "oxygen_bond_angstrom": 2.228, "share_of_its_oxygens_on_Si": 0.42, "share_of_its_oxygens_on_Hf": 0.65}}, "Si_O_Si_bridges": 39, "oxygens_on_one_Si": 18, "O_O_bonds": 0}, "structure_from_the_learned_potentials": {"cell_angstrom": [10.5, 10.5, 29.0], "elements": "Si O O O O Si Si O O O Si O Si O O Si Si O Si Si O O O O O O O Si O O Si O O O O O O O Si O Si Si O O Si O Si O O O O Si O O O O Si O O O Si O O Si O O Si O O Si Si Si O Hf Hf O O O O O O O O Hf O Hf O O O O O Hf O Hf O Hf O O O O O Hf Hf O O Hf Hf O O O O O Hf Hf O O O O Hf Hf O O O O Hf Hf O O O O Hf Hf O O Hf Hf O Hf Hf O O O Hf O Al Ce O O O O O Ce O Al O O Ce O O Ce Ce Ce O O O O O", "tags": "00000101101101110010101010110010110000110110010101101101111000011010010022122212111111222121212112212111221211122211112212211211122222211221221111111111111111111111111", "positions_angstrom": [[2.89, 8.423, 5.641], [7.888, 6.806, 5.989], [8.286, 2.009, 6.968], [9.665, 8.575, 5.493], [4.387, 8.602, 5.066], [9.697, 0.983, 12.66], [6.776, 9.222, 8.523], [4.203, 3.734, 9.494], [5.881, 6.771, 11.821], [8.072, 8.752, 7.659], [1.996, 8.272, 11.294], [2.459, 4.341, 11.0], [1.938, 3.24, 6.708], [6.918, 0.023, 9.427], [0.058, 5.721, 13.165], [8.854, 4.953, 9.639], [1.843, 8.073, 8.182], [3.144, 2.26, 6.229], [10.008, 6.581, 11.881], [1.388, 6.0, 6.183], [6.005, 2.109, 10.46], [4.971, 0.527, 5.476], [2.272, 9.843, 11.66], [1.742, 9.541, 5.284], [9.004, 3.343, 9.571], [8.966, 5.626, 8.178], [7.426, 5.484, 10.236], [7.101, 9.028, 16.441], [0.643, 9.047, 7.641], [0.4, 2.81, 6.404], [10.028, 2.107, 9.887], [2.182, 4.626, 5.945], [8.646, 4.941, 15.806], [0.058, 10.202, 13.096], [7.006, 9.18, 5.231], [5.868, 2.868, 5.92], [1.496, 6.551, 7.714], [10.315, 5.756, 5.886], [3.214, 0.644, 11.242], [2.954, 1.566, 9.943], [8.16, 8.385, 6.064], [6.155, 0.504, 10.79], [6.883, 10.468, 12.083], [10.125, 0.452, 6.013], [8.85, 5.644, 6.554], [1.86, 9.167, 15.631], [0.329, 9.528, 6.103], [2.249, 8.165, 9.694], [4.987, 1.571, 7.98], [0.884, 2.717, 10.466], [0.488, 7.844, 11.612], [9.874, 1.693, 6.985], [9.395, 1.168, 11.068], [2.933, 1.591, 12.541], [2.157, 7.042, 5.206], [6.685, 7.993, 9.662], [7.176, 6.986, 10.882], [3.862, 0.348, 15.424], [10.018, 5.545, 10.604], [5.635, 9.435, 7.396], [4.702, 1.822, 6.387], [6.578, 3.609, 8.282], [3.113, 8.473, 7.258], [4.609, 1.807, 15.26], [3.033, 7.243, 11.937], [1.97, 3.516, 8.293], [2.419, 3.132, 9.81], [10.328, 1.296, 8.47], [8.047, 4.34, 6.09], [5.427, 2.738, 9.072], [7.188, 3.207, 6.812], [5.518, 9.542, 5.782], [3.439, 2.188, 22.106], [10.439, 0.717, 23.5], [3.734, 9.028, 16.451], [6.935, 2.187, 22.111], [5.184, 4.675, 23.876], [5.19, 7.116, 23.927], [1.65, 8.705, 20.328], [5.191, 9.924, 23.873], [0.25, 0.808, 15.612], [3.593, 7.392, 17.598], [8.435, 10.398, 19.566], [2.612, 0.925, 19.204], [3.876, 4.935, 13.086], [10.236, 9.224, 19.739], [10.436, 4.715, 21.919], [10.433, 7.439, 22.114], [10.444, 9.966, 21.915], [0.468, 0.646, 19.326], [1.692, 9.921, 23.87], [4.19, 6.018, 14.782], [3.436, 4.716, 21.921], [3.486, 4.788, 19.857], [10.437, 2.19, 22.113], [5.686, 3.085, 18.386], [1.798, 3.424, 20.224], [3.437, 7.436, 22.117], [8.685, 4.675, 23.875], [2.276, 1.864, 17.596], [6.941, 7.434, 22.108], [2.268, 3.642, 16.736], [0.26, 4.854, 19.701], [6.735, 4.834, 18.067], [1.691, 1.863, 23.923], [3.44, 0.717, 23.498], [10.329, 9.373, 16.288], [8.683, 7.119, 23.934], [3.244, 2.766, 14.999], [0.124, 8.46, 17.976], [7.09, 1.821, 18.972], [3.443, 9.961, 21.916], [6.937, 5.969, 23.503], [8.685, 3.305, 22.402], [9.236, 3.333, 20.196], [8.431, 1.141, 13.712], [3.787, 4.128, 17.97], [3.055, 9.727, 18.371], [6.936, 0.719, 23.502], [8.687, 8.555, 22.399], [6.678, 9.504, 14.951], [1.685, 4.671, 23.875], [8.691, 9.928, 23.867], [4.663, 1.147, 19.325], [6.282, 10.394, 19.426], [1.686, 8.552, 22.399], [5.946, 9.58, 17.539], [5.775, 5.27, 15.501], [4.781, 6.332, 19.881], [5.185, 1.868, 23.929], [5.186, 3.307, 22.401], [5.19, 8.553, 22.4], [1.681, 7.114, 23.929], [6.938, 9.965, 21.918], [10.432, 5.967, 23.505], [3.375, 7.889, 19.474], [1.954, 6.132, 19.792], [1.688, 3.305, 22.399], [3.434, 5.967, 23.506], [0.765, 4.589, 17.752], [8.685, 1.868, 23.928], [6.938, 4.712, 21.92], [9.154, 1.716, 19.106], [5.19, 8.828, 20.201], [6.812, 0.305, 13.784], [1.827, 0.37, 14.189], [0.647, 3.716, 15.232], [5.103, 3.582, 20.281], [8.502, 7.275, 11.791], [2.428, 5.441, 15.506], [9.052, 5.835, 19.314], [9.282, 2.595, 15.327], [5.334, 2.29, 16.606], [7.129, 5.652, 16.494], [9.918, 7.788, 15.199], [0.128, 2.261, 13.2], [4.242, 5.669, 11.112], [4.631, 10.439, 10.942], [8.612, 8.111, 20.357], [7.178, 6.37, 19.807], [1.812, 3.805, 13.126], [0.066, 5.937, 15.653], [7.247, 7.419, 16.774], [5.716, 1.633, 14.114], [8.462, 9.859, 16.744], [4.286, 7.93, 14.91], [9.173, 2.371, 17.272]]}, "structure_after_r2SCAN": {"cell_angstrom": [10.5, 10.5, 29.0], "elements": "Si O O O O Si Si O O O Si O Si O O Si Si O Si Si O O O O O O O Si O O Si O O O O O O O Si O Si Si O O Si O Si O O O O Si O O O O Si O O O Si O O Si O O Si O O Si Si Si O Hf Hf O O O O O O O O Hf O Hf O O O O O Hf O Hf O Hf O O O O O Hf Hf O O Hf Hf O O O O O Hf Hf O O O O Hf Hf O O O O Hf Hf O O O O Hf Hf O O Hf Hf O Hf Hf O O O Hf O Al Ce O O O O O Ce O Al O O Ce O O Ce Ce Ce O O O O O", "tags": "00000101101101110010101010110010110000110110010101101101111000011010010022122212111111222121212112212111221211122211112212211211122222211221221111111111111111111111111", "positions_angstrom": [[2.89, 8.423, 5.641], [7.888, 6.806, 5.989], [8.286, 2.009, 6.968], [9.665, 8.575, 5.493], [4.387, 8.602, 5.066], [9.845, 1.424, 12.711], [6.776, 9.222, 8.523], [4.246, 3.839, 9.447], [5.701, 6.93, 11.814], [8.072, 8.752, 7.659], [1.909, 8.408, 11.218], [2.361, 4.547, 10.817], [1.938, 3.24, 6.708], [7.046, -0.017, 9.471], [-0.071, 6.221, 13.113], [8.793, 5.023, 9.659], [1.843, 8.073, 8.182], [3.144, 2.26, 6.229], [9.861, 6.904, 11.751], [1.388, 6.0, 6.183], [5.988, 2.121, 10.412], [4.971, 0.527, 5.476], [2.211, 9.973, 11.317], [1.742, 9.541, 5.284], [9.03, 3.421, 9.614], [8.966, 5.626, 8.178], [7.348, 5.555, 10.268], [7.223, 9.977, 16.412], [0.643, 9.047, 7.641], [0.4, 2.81, 6.404], [10.04, 2.15, 9.876], [2.182, 4.626, 5.945], [8.506, 5.833, 15.552], [0.287, 10.753, 13.3], [7.006, 9.18, 5.231], [5.868, 2.868, 5.92], [1.496, 6.551, 7.714], [10.315, 5.756, 5.886], [3.338, 0.628, 11.1], [3.067, 1.687, 9.904], [8.16, 8.385, 6.064], [6.175, 0.532, 10.742], [6.764, 10.732, 12.173], [10.125, 0.452, 6.013], [8.85, 5.644, 6.554], [2.039, 10.114, 15.577], [0.329, 9.528, 6.103], [2.331, 7.972, 9.689], [4.987, 1.571, 7.98], [0.918, 2.705, 10.435], [0.329, 8.137, 11.356], [9.874, 1.693, 6.985], [9.44, 1.297, 11.132], [3.362, 1.504, 12.459], [2.157, 7.042, 5.206], [6.522, 7.967, 9.588], [7.018, 7.068, 10.874], [4.065, 1.286, 15.381], [9.912, 5.719, 10.619], [5.635, 9.435, 7.396], [4.702, 1.822, 6.387], [6.578, 3.609, 8.282], [3.113, 8.473, 7.258], [4.731, 2.733, 15.04], [2.812, 7.379, 12.085], [1.97, 3.516, 8.293], [2.384, 3.184, 9.812], [10.328, 1.296, 8.47], [8.047, 4.34, 6.09], [5.409, 2.761, 9.049], [7.188, 3.207, 6.812], [5.518, 9.542, 5.782], [3.52, 3.544, 21.814], [10.52, 2.074, 23.207], [4.031, 9.832, 16.085], [7.016, 3.544, 21.818], [5.265, 6.032, 23.583], [5.271, 8.473, 23.634], [1.874, 10.208, 19.991], [5.272, 11.281, 23.58], [0.319, 1.711, 15.617], [3.86, 8.38, 17.378], [8.608, 11.683, 19.4], [2.779, 1.771, 19.006], [3.98, 5.223, 12.673], [10.342, 10.51, 19.493], [10.517, 6.072, 21.626], [10.514, 8.795, 21.821], [10.525, 11.323, 21.622], [0.59, 1.899, 19.058], [1.773, 11.278, 23.578], [4.278, 7.006, 13.913], [3.517, 6.073, 21.628], [3.584, 6.034, 19.564], [10.518, 3.547, 21.82], [5.699, 4.156, 18.168], [1.85, 4.826, 19.973], [3.518, 8.793, 21.824], [8.766, 6.032, 23.582], [2.466, 2.924, 17.449], [7.022, 8.791, 21.815], [2.472, 4.593, 16.508], [0.39, 6.199, 19.421], [6.706, 5.914, 17.781], [1.772, 3.22, 23.63], [3.521, 2.074, 23.205], [10.487, 10.202, 16.005], [8.764, 8.476, 23.641], [3.26, 3.493, 14.645], [0.208, 9.586, 17.802], [7.239, 3.0, 18.612], [3.524, 11.318, 21.623], [7.018, 7.325, 23.21], [8.766, 4.662, 22.109], [9.262, 4.702, 19.935], [8.512, 1.568, 13.669], [3.866, 5.302, 17.714], [3.352, 10.773, 17.952], [7.017, 2.076, 23.209], [8.768, 9.912, 22.106], [6.38, 10.266, 15.028], [1.766, 6.028, 23.582], [8.772, 11.284, 23.574], [4.788, 2.314, 19.115], [6.472, 11.615, 19.338], [1.768, 9.909, 22.106], [6.277, 10.596, 17.6], [5.771, 6.546, 15.001], [4.94, 7.563, 19.647], [5.266, 3.225, 23.636], [5.267, 4.664, 22.108], [5.271, 9.91, 22.107], [1.762, 8.47, 23.636], [7.019, 11.321, 21.625], [10.513, 7.324, 23.212], [3.541, 9.079, 19.203], [2.06, 7.479, 19.503], [1.769, 4.662, 22.106], [3.515, 7.323, 23.214], [1.025, 5.745, 17.464], [8.766, 3.224, 23.636], [7.019, 6.069, 21.627], [9.308, 3.017, 18.947], [5.235, 10.104, 19.999], [6.803, 0.945, 13.74], [2.069, 1.268, 14.186], [0.727, 4.499, 15.114], [5.18, 4.839, 20.002], [8.341, 7.517, 11.708], [2.625, 6.154, 14.787], [9.209, 7.092, 18.757], [9.357, 3.202, 15.203], [5.285, 3.52, 16.303], [7.029, 6.655, 16.193], [10.012, 8.537, 15.054], [0.193, 2.82, 13.104], [4.106, 5.812, 10.718], [4.691, 10.338, 10.679], [8.686, 9.341, 20.037], [7.312, 7.556, 19.45], [1.766, 4.763, 13.174], [-0.102, 6.655, 15.628], [7.345, 8.367, 16.735], [5.93, 2.454, 14.006], [8.592, 10.842, 16.31], [4.007, 8.845, 14.372], [9.462, 3.613, 17.108]]}, "run_times": ["melt and quench of 2 cells with the learned potential PET-MAD, 64 runs (167 atoms): 2,063 to 5,557 s each on 4 vCPUs (AMD EPYC, Intel Xeon).", "r²SCAN relaxation, 128 runs (167 atoms): 404 to 10,695 s each on 16 vCPUs (AMD EPYC, Intel Xeon).", "HSE06 single point, 3 runs (167 atoms): 471 to 1,102 s each on 16 vCPUs (AMD EPYC, Intel Xeon)."]}